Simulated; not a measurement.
{"subject": "Diffusion of one Si adatom on Al(111)", "series": ["Adatoms on Al(111), in which the adatom changes", "Si adatoms on metals' close-packed faces, in which the substrate's metal changes"], "substrate": "The cell has Al₆₄ and one adatom, in 11.28 × 11.28 Å at 60°, and is 22.4 Å high. It was cut from the fcc crystal (a = 3.990 Å in r²SCAN+rVV10), with close-packed rows along x, and its lowest 32 atoms are held. The clean slab was relaxed in each semilocal method, also from one random shake, which found nothing lower by over 0.02 eV. No other reconstruction was tried, whatever the real face does.", "method": {"r²SCAN+rVV10": "Plane-wave PAW in the DFT code, with a cutoff of 450 eV (the middle of a smooth one), 3 × 3 k-points centred on Γ, Gaussian smearing of 0.15 eV extrapolated to zero, and a dipole correction. Sites and saddles were run without spin, unless a test of each found a lower magnetic state. Each site and saddle is converged to 0.03 eV/Å on DFT's own forces, and each saddle's DFT curvature along its path is negative or nearly zero, unless a doubt says otherwise. Forces had an SCF tolerance of 1e-6 eV an atom, which is looser than the default. Each energy had the default, and the program's search for lower electronic states.", "PBEsol": "Converged in the same way at its own lattice constant (+0.6%), with a cutoff of 420 eV. Its points began at r²SCAN+rVV10's, and it had no search of its own for other sites or paths.", "RPBE": "Converged in the same way at its own lattice constant (+1.9%), with a cutoff of 420 eV. Its points began at r²SCAN+rVV10's, and it had no search of its own for other sites or paths.", "search": "The learned potential PET-MAD-S v1.6.0 and then PET-OMAD-S v1.0.0, corrected to this case's 14 r²SCAN+rVV10 points, proposed the structures. From 6 unlike places it found 3 sites and traced 3 paths between sites, and 4 exchanges with one surface atom, of which DFT followed the lowest if it came within about 0.6 eV of the hops. Every energy here is DFT's, but which sites a saddle joins, and the stability of each point in other directions, rest on that corrected potential. An exchange that DFT didn't follow can still end far below the adatom's lowest site.", "left_out": "The energies have no zero-point or thermal part, and no spin–orbit coupling. The cell is neutral, and the surface has no defects but those named."}, "known_errors": ["Against 87 measured barriers on flat faces, mostly of metals, r²SCAN+rVV10's median error is 26% (0.08 eV), more often too high than too low, which misses our mark of 20%. Between cases that share an adatom or a substrate and differ by over 0.1 eV, it has the right order in 169 of 186 pairs, with a mean error of 47% of the mean difference. The measurements have errors too, and those of different laboratories sometimes differ severalfold. On the 67 that all three have, the median errors are 25% in r²SCAN+rVV10, 26% in PBEsol and 19% in RPBE.", "Against 26 measured adsorption energies of metal atoms, nearly all on metals, r²SCAN+rVV10's median error is 26% (0.53 eV; always guessing the measured median gives 15%), and it binds too strongly in 21. That misses our mark of 10%.", "A harder search from other starts, begun on another potential, was made for 24 random cases of this sort. It changed none of 31 barriers by over 0.03 eV, and 2 more had a value in only one of the searches. Rearranged structures are only met by chance, and it met one over 0.1 eV below the usual search's lowest in 1 of those cases. In one its lowest site was 1.6 eV (20%) higher.", "In 15 random cases on flat metals, two more layers with a finer k-mesh and more vacuum changed barriers by a mean of 0.01 eV (2% of their mean size) and at most 0.03 eV, and adsorption energies by a mean of 0.04 eV (1% or less of their mean size) and at most 0.14 eV. In 1 case the larger cell gave no barrier. In one more the two cells' lowest sites were unlike structures, 2.8 eV apart.", "In 11 random cases on flat metals, a wider cell changed barriers by a mean of 0.01 eV (3% of their mean size) and at most 0.07 eV, and adsorption energies by a mean of 0.04 eV (1% of their mean size) and at most 0.11 eV. In one more the two cells' lowest sites were unlike structures, 1.1 eV apart."], "meanings": "An adsorption energy is from the clean slab and the free atom, and is negative where the atom binds. A barrier for hopping is the highest saddle on the lowest route that was found from the adatom's lowest site to a copy of it, less that site's energy. A structure counts as rearranged, and not as a site, if an atom of the slab has left its place, or if the adatom lies over 2 Å below where it would touch the slab from above (by covalent radii).", "energies_eV": {"barrier for hopping, in the easiest direction": {"r²SCAN+rVV10": 0.056, "PBEsol": 0.035, "RPBE": 0.055}, "adsorption energy": {"r²SCAN+rVV10": -4.12, "PBEsol": -4.356, "RPBE": -3.751}}, "agreement_between_methods": ["The barrier for hopping spans 0.021 eV among these 3 methods, or 43% of their mean size.", "The adsorption energy spans 0.605 eV among these 3 methods, or 15% of their mean size.", "They agree on the sign of each energy that more than one of them gives."], "rates_per_second": {"about": "At 25, 100, 250 and 400 °C, for crossing one copy of that saddle from the site that its barrier counts from, by transition-state theory with no tunnelling or recrossing. The prefactors haven't been checked against measurements, and an error of 0.1 eV in a barrier changes a rate 49-fold at 25 °C and 5.6-fold at 400 °C.", "hopping, in the easiest direction": {"prefactor": "6.2e12, 7.8e12, 1.1e13, 1.4e13 (assumed to be kT/h, so these rates may be tenfold off or more)", "note": "The barrier is under 3 kT from 25 °C in r²SCAN+rVV10, PBEsol and RPBE. The motion is then no longer by separate hops, and the rate is only a scale.", "r²SCAN+rVV10": "7.0e11, 1.4e12, 3.1e12, 5.3e12", "PBEsol": "1.6e12, 2.6e12, 5.0e12, 7.7e12", "RPBE": "7.3e11, 1.4e12, 3.2e12, 5.4e12", "fastest_over_slowest": "2.3, 1.9, 1.6, 1.4"}}, "routes_in_r²SCAN+rVV10": {"barrier for hopping, in the easiest direction": "Routes of this height span the whole plane. On the corrected potential one of them has 4 moves, of 0.8, 0.8, 0.8 and 0.8 Å, and advances by (1.4, -2.4) Å."}, "sites_and_saddles_in_r²SCAN+rVV10": {"lowest site": {"place": "an hcp hollow (above an atom of the second layer)", "nearest_neighbours_A": "3 Al at 2.45", "height_over_the_clean_slab's_outermost_atom_A": 1.69, "most_displaced_atom_of_the_slab": "Al, by 0.13 Å", "adatom's_Hirshfeld_moment_muB": 0.0, "change_in_the_work_function_eV": 0.21, "atoms_around_the_adatom_A": "Si 0.00 0.00 0.00; Al 1.52 0.88 -1.71; Al 0.00 -1.76 -1.71; Al -1.52 0.88 -1.71; Al 0.00 3.32 -1.72; Al -2.88 -1.66 -1.72; Al 2.88 -1.66 -1.72; Al 0.00 0.00 -4.02"}, "saddle of the hop": {"energy_over_the_lowest_site_eV": 0.056, "place": "0.2 Å from a bridge", "nearest_neighbours_A": "2 Al at 2.42, 1 Al at 2.63", "height_over_the_clean_slab's_outermost_atom_A": 1.67, "most_displaced_atom_of_the_slab": "Al, by 0.24 Å", "adatom's_Hirshfeld_moment_muB": 0.0, "change_in_the_work_function_eV": 0.21, "adatom's_rough_share_of_the_motion_along_the_path": 0.77, "atoms_around_the_adatom_A": "Si 0.00 0.00 0.00; Al -0.62 1.54 -1.76; Al 1.02 -1.30 -1.76; Al -1.84 -1.06 -1.55; Al 2.21 1.27 -1.59; Al -3.39 1.36 -1.72; Al -0.52 -3.62 -1.72; Al 0.91 0.52 -4.00"}, "other site 1": {"energy_over_the_lowest_site_eV": 0.01, "place": "an fcc hollow (above no atom of the second layer)", "nearest_neighbours_A": "3 Al at 2.45", "height_over_the_clean_slab's_outermost_atom_A": 1.76, "most_displaced_atom_of_the_slab": "Al, by 0.11 Å", "adatom's_Hirshfeld_moment_muB": 0.0, "change_in_the_work_function_eV": 0.25, "atoms_around_the_adatom_A": "Si 0.00 0.00 0.00; Al -1.50 -0.87 -1.74; Al 0.00 1.73 -1.74; Al 1.50 -0.87 -1.74; Al 2.85 1.65 -1.81; Al 0.00 -3.29 -1.81; Al -2.85 1.65 -1.81"}, "other site 2": {"energy_over_the_lowest_site_eV": 0.051, "place": "a bridge", "nearest_neighbours_A": "2 Al at 2.41, 1 Al at 2.74, 1 Al at 2.80", "height_over_the_clean_slab's_outermost_atom_A": 1.65, "most_displaced_atom_of_the_slab": "Al, by 0.27 Å", "adatom's_Hirshfeld_moment_muB": 0.0, "change_in_the_work_function_eV": 0.2, "atoms_around_the_adatom_A": "Si 0.00 0.00 0.00; Al 0.85 -1.43 -1.75; Al -0.81 1.45 -1.75; Al -1.98 -1.14 -1.52; Al 2.03 1.17 -1.54; Al 0.73 0.42 -3.98; Al -0.69 -3.72 -1.68; Al -3.57 1.26 -1.68; Al 3.63 -1.24 -1.68; Al 0.74 3.76 -1.68"}}, "clean_surface": {"work_function_eV": {"r²SCAN+rVV10": 4.14, "PBEsol": 4.09, "RPBE": 3.94}}, "free_atom": {"moment_muB": {"r²SCAN+rVV10": 2.0, "PBEsol": 2.0, "RPBE": 2.0}}, "run_times": ["r²SCAN+rVV10 relaxation of a bulk metal in the DFT code (1 atoms): 7 s on 8 vCPUs (AMD EPYC).", "r²SCAN+rVV10 relaxation of a clean slab (64 atoms): 74 s on 16 vCPUs (AMD EPYC).", "search for sites and paths on the learned potential PET-MAD-S v1.6.0 (65 atoms): 259 s on 8 vCPUs (AMD EPYC).", "r²SCAN+rVV10 single points that steer the search in the DFT code, 2 runs (65 atoms): 13 to 47 s each on 16 vCPUs (AMD EPYC).", "search for sites and paths on the learned potential PET-OMAD-S v1.0.0, corrected to the DFT points so far, 4 runs (65 atoms): 74 to 178 s each on 8 vCPUs (AMD EPYC).", "r²SCAN+rVV10 points that settle a minimum, and its search for lower states, in the DFT code, 3 runs (65 atoms): 97 to 199 s each on 16 vCPUs (Intel Xeon, Intel Xeon 6975P-C).", "r²SCAN+rVV10 points that settle a saddle, and its search for lower states, in the DFT code, 2 runs (65 atoms): 124 to 166 s each on 16 vCPUs (AMD EPYC, Intel Xeon).", "r²SCAN+rVV10 single point of a clean slab, with the search for lower states, in the DFT code (64 atoms): 85 s on 16 vCPUs (AMD EPYC).", "r²SCAN+rVV10 states of a free atom in the DFT code (1 atoms): 172 s on 8 vCPUs (AMD EPYC).", "r²SCAN+rVV10 single points for the adatom's vibrations in the DFT code, 2 runs (65 atoms): 101 to 136 s each on 16 vCPUs (Intel Xeon).", "PBEsol relaxation of a bulk metal in the DFT code (1 atoms): 5 s on 8 vCPUs (AMD EPYC).", "PBEsol relaxation of a clean slab, 2 runs (64 atoms): 7 to 40 s each on 16 vCPUs (AMD EPYC).", "PBEsol single point of a clean slab, with the search for lower states, in the DFT code (64 atoms): 60 s on 16 vCPUs (AMD EPYC).", "PBEsol states of a free atom in the DFT code (1 atoms): 39 s on 8 vCPUs (AMD EPYC).", "PBEsol points that settle a minimum, and its search for lower states, in the DFT code, 3 runs (65 atoms): 63 to 85 s each on 16 vCPUs (AMD EPYC, Intel Xeon, Intel Xeon 6975P-C).", "PBEsol points that settle a saddle, and its search for lower states, in the DFT code, 2 runs (65 atoms): 77 to 87 s each on 16 vCPUs (AMD EPYC, Intel Xeon).", "RPBE relaxation of a bulk metal in the DFT code (1 atoms): 6 s on 8 vCPUs (AMD EPYC).", "RPBE relaxation of a clean slab, 2 runs (64 atoms): 7 to 44 s each on 16 vCPUs (AMD EPYC).", "RPBE single point of a clean slab, with the search for lower states, in the DFT code (64 atoms): 57 s on 16 vCPUs (AMD EPYC).", "RPBE states of a free atom in the DFT code (1 atoms): 31 s on 8 vCPUs (AMD EPYC).", "RPBE points that settle a minimum, and its search for lower states, in the DFT code, 3 runs (65 atoms): 63 to 112 s each on 16 vCPUs (AMD EPYC, Intel Xeon, Intel Xeon 6975P-C).", "RPBE points that settle a saddle, and its search for lower states, in the DFT code, 2 runs (65 atoms): 94 to 137 s each on 16 vCPUs (Intel Xeon, Intel Xeon 6975P-C)."]}